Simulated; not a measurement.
{"formula": "BaLaAgS3", "space_group": "Cmcm", "property": "effective masses", "method": {"name": "r²SCAN+rVV10 without spin–orbit coupling or phonons, as the bare bands' conductivity masses, averaged over each edge's carriers at 300 K", "program": "The DFT code and BoltzTraP2 26.3.1", "known_error": "In our tests against HSE06 with spin–orbit coupling, r²SCAN's mean masses were 8% off for the electrons of 12 semiconductors and 13% off for the holes of nine, which were mostly too light."}, "notes": ["A carrier's mass is the harmonic mean over directions.", "The distance to the next band is the least at one k-point, among the states within 0.1 eV of the edge.", "Coordinates of k are in the reciprocal axes of the conventional cell.", "The remaining notes are on the crystal's structure and ground state.", "r²SCAN+rVV10 puts Cu's and Ag's filled d levels too high, so such a compound's gap is typically 0.6 to 1.1 eV too narrow, and can close."], "structure": {"cell": {"a": 4.239, "b": 13.673, "c": 10.716}, "sites": [["Ag", "4c", 0, 0.4719, 0.25], ["Ba", "4c", 0, 0.7474, 0.25], ["La", "4a", 0, 0, 0], ["S", "4c", 0, 0.0796, 0.25], ["S", "8f", 0, 0.3615, 0.0614]], "relaxed_in": "r²SCAN+rVV10", "starting_structure": "a calculated one from the Open Quantum Materials Database"}, "values": {"electron_mass_mₑ": 0.82, "electron_masses_by_direction_mₑ": {"along a": 0.55, "along b": 0.99, "along c": 1.2}, "electron_density_of_states_mass_mₑ": 0.85, "effective_density_of_conduction_states_at_300_K_per_cm3": 2e+19, "conduction_bottom_at": "zone-boundary point k = (0, 1, 0)", "distance_to_the_next_conduction_band_eV": 0.35, "hole_mass_mₑ": 1.2, "hole_masses_by_direction_mₑ": {"along a": 0.92, "along b": 1.1, "along c": 1.9}, "hole_density_of_states_mass_mₑ": 1.3, "effective_density_of_valence_states_at_300_K_per_cm3": 3.9e+19, "valence_top_at": "Γ", "distance_to_the_next_valence_band_eV": 0.0}, "ground_state": {"method": "r²SCAN+rVV10", "program": "dft", "energy_above_hull_meV_per_atom": 0, "magnetic_order": "none"}, "run_times": {"this_property": ["r²SCAN+rVV10 single point with band energies, 6 runs (12 atoms, 48 k-points): from 9 s (bands at 42 k-points) to 22 s (bands at 206 k-points) on 16 vCPUs (AMD EPYC), summing to 1.7 min.", "BoltzTraP2, band interpolation and Boltzmann transport (12 atoms, 6 bands, 549 irreducible k-points): 13 s on 4 vCPUs (Intel Xeon).", "Together these used 29 vCPU-minutes."]}}